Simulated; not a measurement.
{"formula": "Ba3MgTa2O9", "space_group": "P-3m1", "property": "relaxed structure and ground state", "method": {"name": "AM05", "program": "VASP 6.6.1", "in_general": "The crystal is relaxed with density functional theory in VASP, a plane-wave PAW code, using AM05, a GGA functional, with spin. DFT starts from a learned potential's guess (PET-MAD or PET-OMat) where that lies near the starting structure, and from the starting structure too where the guess goes far. A few collinear magnetic orders are tried wherever a moment survives, and the relaxation keeps the starting symmetry unless such an order lowers it. All this is at 0 K, for perfectly ordered crystals, without zero-point energy, spin–orbit coupling, a Hubbard U or long-range dispersion forces. VASP gives the energies, forces and stresses, and our own optimiser moves the atoms and the cell, with the stress corrected for the finite cutoff."}, "values": {"volume_Å3_per_atom": 13.59, "density_g_per_cm3": 7.68, "band_gap_eV": 3.38, "least_direct_gap_eV": 3.53, "magnetic_order": "none"}, "structure": {"cell": {"a": 5.764, "c": 7.083}, "sites": [["Ba", "1a", 0, 0, 0], ["Ba", "2d", "1/3", "2/3", 0.3363], ["Mg", "1b", 0, 0, 0.5], ["Ta", "2d", "1/3", "2/3", 0.8234], ["O", "3e", 0.5, 0, 0], ["O", "6i", 0.1716, 0.8284, 0.6751]], "relaxed_in": "AM05", "starting_structure": "a measured one from the Crystallography Open Database", "before_relaxation": {"space_group": "P-3m1", "cell": {"a": 5.774, "c": 7.094}, "sites": [["Ba", "1a", 0, 0, 0], ["Ba", "2d", "1/3", "2/3", 0.335], ["Mg", "1b", 0, 0, 0.5], ["Ta", "2d", "1/3", "2/3", 0.8224], ["O", "3e", 0.5, 0, 0], ["O", "6i", 0.1708, 0.8292, 0.6748]]}}, "measured": ["Measured at an unlisted temperature: a = 5.774 Å and c = 7.094 Å (Lufaso, Chemistry of Materials, 2004; COD 4000400). The relaxed volume is 0.5% smaller. In the measured cell, the relaxed fractional coordinates put every atom within 0.01 Å of its measured place."], "notes_on_the_results": {"notes": ["Relaxed Ba₃MgTa₂O₉: space group P-3m1, 15 atoms in the primitive cell, 13.59 Å³ per atom, 7.68 g/cm³", "Neighbours: Ba1 has 12 O (6 at 2.87 and 6 at 2.88 Å) [BaO₁₂ cuboctahedron]. Ba2 has 12 O (6 at 2.88, 3 at 2.89 and 3 at 2.91 Å) [BaO₁₂ cuboctahedron]. Mg has 6 O at 2.11 Å [MgO₆ octahedron]. Ta has 6 O (3 at 1.93 and 3 at 2.08 Å) [TaO₆ octahedron]. O1 has 2 Ta at 2.08 Å (180° apart) and 4 Ba (2 at 2.88 and 2 at 2.91 Å). O2 has 1 Ta at 1.93 Å, 1 Mg at 2.11 Å and 4 Ba (1 at 2.87, 2 at 2.88 and 1 at 2.89 Å). The shortest Ba–Ta distance is 3.45 Å and Ba–Mg 3.52 Å.", "Elemental O couldn't be calculated in AM05, so there is no formation energy.", "Magnetism: no moments survive from a start with parallel spins.", "Band gap (AM05): 3.38 eV, indirect, from A to Γ. The least direct gap is 3.53 eV, at Γ."]}, "run_times": {"this_calculation": ["VASP, AM05 single point, 2 runs (15 atoms): 1.9 min (5×5×5 k-mesh) and 2.9 min (36 k-points, spin-polarised, light settings) on 32 vCPUs.", "The learned potential PET-OMat, finite-difference Hessian to precondition DFT's relaxation (15 atoms): 13 s on 4 vCPUs (AMD EPYC).", "VASP, AM05 relaxation (15 atoms, 36 k-points, 3 steps): 2.3 min on 32 vCPUs (AMD EPYC).", "VASP, AM05 single point with band energies (15 atoms, 4×4×4 k-mesh, bands at 46 k-points): 2.0 min on 32 vCPUs (AMD EPYC).", "Together these used 4.9 vCPU-hours."]}}